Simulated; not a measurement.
{"formula": "HgFeF6", "space_group": "P-1", "property": "Bader charges", "method": {"name": "r²SCAN+U (U = 2.5 eV on Fe), with Bader's analysis of the density", "program": "our DFT code", "known_error": "In our tests on over 100 crystals, our DFT code's and VASP's mean charges of an element differed by 0.01 e in the median, and by about 0.3 e at most, in perchlorates, where our DFT code's match a calculation with all the electrons."}, "notes": ["Sites are numbered by element in the order of the structure's list, and are given only where an element's atoms differ by 0.05 e or more.", "A Bader charge is not an oxidation state: in a salt it's usually smaller, and in an alloy it also counts how the atoms share the space.", "Our own script averages the atoms' charges, and gives any maximum of the density on a bond between two like atoms of a non-metal or metalloid to those atoms.", "The values leave out spin–orbit coupling.", "The remaining notes are on the crystal's structure and ground state.", "In our tests on five chlorides and bromides, the gap in r²SCAN with a U was up to 1.5 eV too narrow. We have tested no fluoride, whose gap may be several eV too narrow.", "r²SCAN+U can choose the wrong magnetic order, or give one to a crystal that really has none.", "With a U, an order of the d orbitals can distort a crystal far more than it really does."], "caution": "The crystal's structure or ground state is in some doubt; see the notes after the results.", "structure": {"cell": {"a": 5.093, "b": 5.155, "c": 5.489, "alpha": 65.54, "beta": 67.44, "gamma": 61.76}, "sites": [["Hg", "1a", 0, 0, 0], ["Fe", "1h", 0.5, 0.5, 0.5], ["F", "2i", 0.1555, 0.4414, 0.7154], ["F", "2i", 0.2611, 0.8935, 0.2634], ["F", "2i", 0.466, 0.7044, 0.7114]], "relaxed_in": "r²SCAN+U (U = 2.5 eV on Fe)", "starting_structure": "a calculated one, made by putting other elements into a structure from the Materials Project or the Crystallography Open Database and relaxing it with the learned potential PET-OMat"}, "values": {"mean_charges_e": {"Hg": 1.42, "Fe": 2.24, "F": -0.61}, "charges_of_unlike_sites_e": {"F1": -0.59, "F2": -0.65, "F3": -0.59}, "mean_basin_volumes_Å3": {"Hg": 18.8, "Fe": 6.4, "F": 14.5}}, "ground_state": {"method": "r²SCAN+U", "program": "our DFT code", "energy_above_hull_meV_per_atom": 28, "magnetic_order": "antiferromagnetic", "kind_of_order_is_decided_in_this_method": false}, "notes_on_the_results": {"notes": ["The remaining notes are on the crystal's structure and ground state.", "The crystal's relaxation began in space group R-3 with 8 atoms in the primitive cell, and didn't keep that symmetry.", "The magnetic order is undecided, since the lowest states are too close to rank with confidence.", "The gap depends on the order: in r²SCAN+U and on the same k-points, another state, with a net moment of 4.0 μB per formula unit, has a gap that is 0.31 eV narrower.", "Against the structure on which the magnetic orders were first compared, the lowest one's relaxation strains the crystal by up to 5.4% and shifts atoms by up to 0.17 Å."]}, "run_times": {"this_property": ["Our DFT code, r²SCAN+U single point with Bader charges (16 atoms, 192 k-points, spin-polarised): 40 s on 16 vCPUs (AMD EPYC)."]}}